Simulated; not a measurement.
{"formula": "ScFe3B4", "space_group": "Cmcm", "property": "a calculation that gave no result", "of": {"calculation": "magnetocrystalline anisotropy", "settings": {"functional": "r2SCAN", "self-consistent": false}}, "method": {"name": "magnetocrystalline anisotropy, for the crystal as relaxed in r²SCAN", "program": "dft"}, "notes": ["The remaining notes are on the crystal's structure and ground state.", "r²SCAN puts the magnetic metals Cr, Fe and Co too low in energy beside many of their compounds, so one that has been made can seem unstable, most of all where that element is among its competing phases.", "r²SCAN can give a metal moments that are too large, or that the real one lacks, and can choose the wrong order."], "structure": {"cell": {"a": 2.945, "b": 10.803, "c": 9.001}, "sites": [["Sc", "4a", 0, 0, 0], ["Fe", "4c", 0, 0.5022, 0.25], ["Fe", "8f", 0, 0.2869, 0.6077], ["B", "4c", 0, 0.1376, 0.25], ["B", "4c", 0, 0.8657, 0.25], ["B", "8f", 0, 0.3443, 0.118]], "relaxed_in": "r²SCAN", "starting_structure": "a guess, made by putting other elements into another crystal's structure, and relaxing or resizing it with learned potentials"}, "ground_state": {"method": "r²SCAN", "program": "dft", "energy_above_hull_meV_per_atom": 205, "magnetic_order": "antiferromagnetic"}, "notes_on_the_results": {"notes": ["The anisotropy is not settled, since the spins' response to spin–orbit coupling comes out unstable. An unstable response may be the method's fault, or the calculated collinear order may be no minimum."]}, "run_times": {"this_calculation": ["r²SCAN single point with force-theorem magnetic anisotropy, stopped by an error, 3 runs (16 atoms, 324 k-points, spin-polarised): 93 s to 5.8 min each on 16 vCPUs, summing to 11 min."]}}